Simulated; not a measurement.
{"formula": "Gd(HSO4)3", "space_group": "P6_3", "property": "relaxed structure and formation energy", "method": {"name": "r²SCAN", "program": "dft", "known_error": "On oxides and halides in our tests, it missed measured formation enthalpies by 0.07 eV per atom and volumes by 1% on average. Its competing phases and elements may have used any of our builds. Put on one zero, their energies agreed within 0.13 meV per atom in nine of ten, but about one magnetic run in fifty ended in another state."}, "notes": ["A learned potential took the relaxation's first steps, and DFT finished it. No distortion of lower symmetry was looked for, except any that an order of spins or orbitals brings, so the crystal may be unstable against one.", "The hull is built from a list of measured and predicted phases of these elements, in the same method. Most of those were relaxed by a learned potential and then loosely by DFT, which in a few left the potential's cell as it was.", "A label such as O1 counts that element's sites, in the structure's order.", "Our list of phases has no other structure of this formula, so none was compared.", "The gap in r²SCAN is typically 20 to 30% too narrow, by our tests.", "r²SCAN can choose the wrong magnetic order, or give one to a crystal that really has none."], "caution": "Some of these results are doubtful; see the notes after them.", "values": {"formation_energy_eV_per_atom": -1.694, "energy_above_hull_meV_per_atom": 0, "cohesive_energy_eV_per_atom": 4.54, "band_gap_eV": 4.29, "gap_is_direct": false, "least_direct_gap_eV": 4.3, "density_g_per_cm3": 3.45, "volume_Å3_per_atom": 11.35, "magnetic_order": "ferromagnetic", "kind_of_order_is_decided_in_this_method": false, "net_moment_μB_per_formula_unit": 7.0, "dimensions_of_bonding": 3, "is_polar": true, "nearest_neighbours_Å": {"H–O": 0.98, "S–O": 1.44, "Gd–O": 2.38}, "neighbours": {"Gd": "9 O (3 at 2.38, 3 at 2.45 and 3 at 2.48 Å) [GdO₉ tricapped trigonal prism]", "H": "1 O at 0.98 Å, facing 1 O at 2.00 Å (O–H···O 147°)", "S": "4 O at 1.44 to 1.58 Å", "O1": "1 H at 0.98 Å and 1 S at 1.58 Å", "O2, O3 and O4": "1 S at 1.44 to 1.46 Å and 1 Gd at 2.38 to 2.48 Å"}, "lowest_mixture_of_other_formulas": [{"formula": "Gd(HSO4)(SO4)", "space_group": "P2_1/c", "share_of_atoms": 0.632, "formation_energy_eV_per_atom": -1.979, "structure_is_by_analogy": true}, {"formula": "H2SO4", "space_group": "C2/c", "share_of_atoms": 0.368, "formation_energy_eV_per_atom": -1.193, "structure_is_from": "the Materials Project"}], "energy_above_that_mixture_meV_per_atom": -5}, "structure": {"cell": {"a": 9.295, "c": 5.764}, "sites": [["Gd", "2b", "1/3", "2/3", 0.0051], ["H", "6c", 0.0791, 0.2386, 0.1235], ["S", "6c", 0.0968, 0.6972, 0.5094], ["O", "6c", 0.0139, 0.8093, 0.5141], ["O", "6c", 0.0327, 0.4752, 0.0082], ["O", "6c", 0.1935, 0.7526, 0.2945], ["O", "6c", 0.2038, 0.743, 0.7122]], "relaxed_in": "r²SCAN", "before_relaxation": {"source": "a guess, made by putting other elements into another crystal's structure, and relaxing or resizing it with learned potentials", "space_group": "P6_3", "cell": {"a": 9.4, "c": 5.822}, "sites": [["Gd", "2b", "1/3", "2/3", 0], ["H", "6c", 0.0814, 0.2475, 0.1266], ["S", "6c", 0.0935, 0.692, 0.5089], ["O", "6c", 0.0134, 0.8039, 0.5227], ["O", "6c", 0.0383, 0.4765, 0.0073], ["O", "6c", 0.1868, 0.7456, 0.2951], ["O", "6c", 0.2003, 0.7331, 0.7065]]}}, "notes_on_the_results": {"notes": ["The lowest orders that were compared lie within 1 meV per magnetic atom of each other, so in this method the crystal would order only below about 10 K, if at all, unless other pairs of spins couple more strongly.", "Through its 9 O, Gd shares corners with 9 S. Through its 4 O, S shares corners with 3 Gd.", "The formation energy is relative to ferromagnetic hcp Gd, H₂ molecules, orthorhombic S₈ and O₂ molecules.", "The relaxed crystal is itself among the listed phases, one built by analogy with a form of LaH₃S₃O₁₂.", "The magnetic order is undecided, since the lowest states are too close to rank with confidence.", "The band gap runs from the top of the valence bands at K in the majority spin to the bottom of the conduction bands at Γ in the other. The least direct gap within one spin lies at K."]}, "run_times": {"relaxation_and_ground_state": ["The learned potential PET-OMat, first guess at the structure, which DFT may not use (38 atoms): 12 s on 4 vCPUs (Intel Xeon).", "r²SCAN single point, 9 runs (spin-polarised): from 9 s (38 atoms, 36 k-points, light settings) to 74 s (76 atoms, 32 k-points, light settings) on 16 vCPUs, summing to 4.6 min.", "r²SCAN relaxation (38 atoms, 36 k-points, spin-polarised, 8 steps): 40 s on 16 vCPUs (Intel Xeon).", "r²SCAN single point with band energies, 2 runs (38 atoms, 112 k-points, spin-polarised): 57 s (bands at 19 k-points) and 66 s (bands at 53 k-points) on 16 vCPUs (Intel Xeon).", "Together these used 2.0 vCPU-hours."]}}